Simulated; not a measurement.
{"formula": "Ni2ZrSb", "space_group": "P6_3/mmc", "property": "vacancy", "of": {"defect": "Zr vacancy", "charge": 0}, "method": {"name": "r²SCAN supercell, relaxed in a fixed cell", "program": "dft", "known_error": "In 25 pure metals the vacancy's energy was 0.3 eV from the measured one on average and up to 1.1 eV off; no alloy or metallic compound was checked, and of magnetic compounds only two oxides, whose O vacancies were 0.3 and 0.9 eV too high."}, "notes": ["It is in a supercell of 56 atoms that repeats every 9.3 Å.", "In the compound the chemical potential of Zr is at most its element's, and wherever it is lower, the vacancy costs less by as much.", "The values leave out spin–orbit coupling."], "structure": {"cell": {"a": 4.195, "c": 8.294}, "sites": [["Ni", "4f", "1/3", "2/3", 0.596], ["Zr", "2c", "1/3", "2/3", 0.25], ["Sb", "2a", 0, 0, 0]], "relaxed_in": "r²SCAN", "starting_structure": "a calculated one from the Open Quantum Materials Database"}, "values": {"formation_energy_with_its_atom_put_in_its_element_eV": 3.75, "the_same_with_no_atom_moved_eV": 4.1, "element_as": "ω-Zr (space group P6/mmm, lower in r²SCAN than its usual form)", "change_of_net_moment_muB": 0.0}, "ground_state": {"method": "r²SCAN", "program": "dft", "energy_above_hull_meV_per_atom": 30, "magnetic_order": "none"}, "notes_on_the_results": {"notes": ["Relaxing moves the nearest atoms: 8 Ni by 0.09 Å outwards; 6 Sb by 0.13 Å inwards.", "A learned potential (PET-OMat) gave DFT its first guess. It also pushed the atoms around this vacancy to look for other minima, and the lowest that it reached in that way led DFT to a higher form. Also relaxed: the same site from a pushed guess, 0.32 eV higher (its largest move is Ni's 2.43 Å and its shortest new contact is Ni–Sb at 2.50 Å). That comparison is only on the relaxation's coarser k-points."]}, "run_times": {"this_property": ["The learned potential PET-OMat, relaxations of a supercell with a vacancy (55 atoms, 1 defect position): 49 s on 16 vCPUs (AMD EPYC).", "r²SCAN relaxation in a fixed cell, 3 runs (3×3×3 k-mesh): from 48 s (55 atoms, 4 steps) to 57 s (56 atoms, 4 steps) on 16 vCPUs (AMD EPYC), summing to 2.7 min.", "r²SCAN single point, 7 runs: from 45 s (55 atoms, 3×3×3 k-mesh) to 8.8 min (55 atoms, 210 k-points) on 16 vCPUs, summing to 28 min.", "r²SCAN single point (8 atoms, 189 k-points): 30 s on 4 vCPUs (AMD EPYC).", "Together these used 8.5 vCPU-hours.", "Its runs, timed or not, include those on the perfect crystal, but not any shared ones behind its element's energy."]}}